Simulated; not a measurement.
{"subject": "A step of wet etching: the Si–P bond of Si(OH)₃–PH₂, attacked in water by HF, with 3 further water molecules", "context": "The cluster is a free molecule that stands for one site of phosphorus-doped silicon, with no lattice to hold it. The etchant is met in dilute HF. Clusters and etchants are crossed systematically, so this needn't be a workable etch, and one step's rate isn't a film's etch rate.", "cluster_smiles": "O[Si:1](O)(O)[PH2:2]", "etchant_smiles": "[FH:3]", "numbered_atoms": "1 is the centre, 2 leaves it, and 3 or an atom like it attacks. Protons on N, O, S and halogens are free to move, so the names are of the starting forms.", "total_charge": 0, "method": {"search": "A learned potential (OrbMol-v2), with a correction for the solvent that we fitted to DFT, searched at random for the complexes, intermediates and saddles, with protons passing directly or by way of the other molecules. It kept only paths on which the named etchant breaks the named bond, though a water may bind the centre too, and which leave the cluster's other bonds whole. So an attack by another of the molecules, on another bond or on a capping group may be faster. Most of that search ran on a quicker network that we taught to copy the potential, which then refined the lowest. All structures are closed shells, so no path by way of radicals, or of the solid's own electrons and holes, was searched.", "structures_and_vibrations": "B3LYP-D4 in PySCF, in a C-PCM continuum of water with SMD's radii (but at least 2 Å for metals), then converged the lowest candidates, followed each saddle downhill to both its ends by relaxations in short steps, and gave the vibrations, by differences of its forces. Its basis is def2-SVP on H to F, and def2-TZVP on heavier atoms without the main groups' f functions, with diffuse functions on N, chalcogens and halogens. Every structure, vibration and energy here is from DFT or beyond. ", "energies": "Final energies are single points by PySCF, in the def2-TZVPD basis with density fitting, in SMD's continuum of water at 25 °C, with SMD18's radii for Br and I and at least 2 Å for each metal. Elements past Kr have def2's scalar-relativistic core potentials, and there is no other relativity, no spin–orbit coupling and no counterpoise correction. The second continuum is C-PCM, with 1.2 times the van der Waals radii (1.32 Å for H, and at least 2.4 Å for metals) and no surface tensions. The values in a vacuum are on the same structures. There most ions with two or more negative charges don't bind their last electrons, which only the basis holds in. CCSD(T) is a composite estimate of its basis limit in a vacuum, with ωB97M-V's solvation energy added: Hartree–Fock in quadruple zeta, MP2's correlation extrapolated from triple and quadruple zeta (both by PySCF), and Psi4's DLPNO-CCSD(T) less its local MP2 in triple zeta, with its normal cut-offs, but for a tight one on pairs and looser ones on triples. The bases are jun-cc-pV(n+d)Z for H, B to F and Al to Cl, cc-pwCVnZ for the d block, and aug-cc-pwCVnZ less its highest diffuse shell for the heavier p block, with core potentials from Cu on. The d block's outer cores and the heavier p block's d shells are correlated, and other cores are frozen. On 14 small reactions of ours, the local approximation was 0.014 eV (0.6% of their mean size) from canonical CCSD(T) on average, and at most 0.04 eV (3%), and bound every complex a little too weakly.", "charges_and_bond_orders": "Charges, Wiberg's bond orders (both in intrinsic atomic orbitals) and frontier levels are ωB97M-V's in SMD. Atoms are numbered by their lines in that point's own structure, and angles are in degrees.", "free_energies": "A free energy adds to each method's energy the zero-point and thermal terms of a rigid rotor and harmonic oscillator, with Grimme's free-rotor entropy for soft modes, at 1 mol/L. Each state is the lowest arrangement that was found for it, with no symmetry number or entropy of conformers, so values are for one bond. Changes of conformer and of hydrogen bonds, the moves of protons away from an intermediate's centre or within the reactants' and products' complexes, and a metal's uptake of water are all taken to be fast.", "barriers_and_rates": "The barrier is the largest rise in free energy along the path, from the separate reactants, their complex, or any intermediate that is reached before that rise's top. B3LYP-D4, with estimated thermal terms, judges which minima off the path are so reached. But where such a minimum seemed deep enough to raise the barrier, and its way in lay within about 30 kJ/mol of that top, ωB97M-V at 25 °C settles it for all methods. Every method's barrier is along the path that is lowest by ωB97M-V, which needn't be its own lowest. Rates are Eyring's, with no tunnelling or recrossing. The continuum is that of pure water at 25 °C at every temperature, which is a rough stand-in for a hot or concentrated bath, and its own entropy is counted in the energy. Bringing molecules together costs a gas's entropy here, so a barrier from the separate reactants probably grows too fast with temperature, by roughly 15 kJ/mol in 100 K, and these rates give no reliable activation energy."}, "known_errors": "These calculations missed their check against measurements, in every method. On 31 measured rates of molecules in water, ωB97M-V's barriers are 13 kJ/mol (17%) off on average, which is over a hundredfold in rate. It orders 49 of 53 clearly different pairs of molecules' rates rightly, but its differences are about as far off as the measured ones are large. Against 19 etch rates of Si, Ge and their compounds, each taken as one site's barrier, it's 27 kJ/mol (30%) off, and orders only 16 of 21 clear pairs rightly, so it doesn't predict selectivities. Its 22 activation energies are 30 kJ/mol (51%) too low on average. No molecule tested an oxidation, fluoride's attack on Si, or any bond of Si or Ge but Si–O, and nothing tested HfO₂, ZrO₂, a low-k film or any III–V compound but AlN. In our own tests, three new searches in place of the one, with an earlier and less thorough way of following them up, moved 102 barriers by 4 kJ/mol (6%) on average, 13 of them by over 10, and by at most 26. Converging and vibrating the structures again in a triple-zeta basis on every atom moved 21 smaller cases' barriers by 1.2 kJ/mol (1.4%) on average, and by at most 4. The forces leave out the grid's response. Adding it, on a finer grid, moved 34 structures' free energies by 0.3 kJ/mol on average (0.4% of a typical barrier), and by at most 3.", "separate_reactants": {"about": "The zero of every level is the cluster alone at 1 mol/L, and the etchant together with its waters at 1 mol/L, each in the continuum.", "cluster": {"centre": "Si2", "centre's_charge": 1.67, "centre's_neighbours": [{"atoms": "Si2–P5", "group": "PH₂, which leaves", "length_ang": 2.25, "bond_order": 0.91, "charge": -0.21}, {"atoms": "Si2–O1", "group": "OH", "length_ang": 1.644, "bond_order": 0.74, "charge": -0.92, "hydrogen_bonds_accepted": 0, "angle_from_the_leaving_atom": 110}, {"atoms": "Si2–O3", "group": "OH", "length_ang": 1.647, "bond_order": 0.73, "charge": -0.92, "hydrogen_bonds_accepted": 0, "angle_from_the_leaving_atom": 109}, {"atoms": "Si2–O4", "group": "OH", "length_ang": 1.64, "bond_order": 0.75, "charge": -0.91, "hydrogen_bonds_accepted": 0, "angle_from_the_leaving_atom": 117}], "highest_filled_eV": -9.519, "lowest_empty_eV": 0.674}, "etchant_with_its_waters": {"molecules": "HF + 3 H₂O", "highest_filled_eV": -11.694}}, "mechanism": "associative: the centre takes a new group, and the bond breaks afterwards", "lowest_path_found": [{"point": "the reactants' complex", "molecules": "SiH₅PO₃ + HF + 3 H₂O", "free_energy_at_25_C_kJ_per_mol": {"ωB97M-V": 19.6, "PBE0-D3(BJ)": 15.1, "r²SCAN-D4": 13.8, "LC-ωPBE-D3(BJ)": 19.6, "CCSD(T)": 23.3, "ωB97M-V in C-PCM": 20.8}, "energy_without_thermal_terms_by_ωB97M-V_kJ_per_mol": -35.0, "centre": "Si2", "centre's_charge": 1.63, "centre's_neighbours": [{"atoms": "Si2–P5", "group": "PH₂, which leaves", "length_ang": 2.246, "bond_order": 0.93, "charge": -0.18}, {"atoms": "Si2–O1", "group": "OH", "length_ang": 1.63, "bond_order": 0.78, "charge": -0.94, "hydrogen_bonds_accepted": 0, "angle_from_the_leaving_atom": 108}, {"atoms": "Si2–O3", "group": "OH", "length_ang": 1.633, "bond_order": 0.79, "charge": -0.94, "hydrogen_bonds_accepted": 0, "angle_from_the_leaving_atom": 107}, {"atoms": "Si2–O4", "group": "OH", "length_ang": 1.672, "bond_order": 0.67, "charge": -0.88, "hydrogen_bonds_accepted": 1, "angle_from_the_leaving_atom": 114}]}, {"point": "saddle 1", "what": "Between the two ends of its descents, Si2–F6 forms, H15 moves from F6 to O9 and H20 moves from O9 to O8.", "unstable_mode_per_cm": "144i", "that_mode_mostly_changes": ["Si2–F6", "F6–H15"], "free_energy_at_25_C_kJ_per_mol": {"ωB97M-V": 60.7, "PBE0-D3(BJ)": 60.8, "r²SCAN-D4": 54.9, "LC-ωPBE-D3(BJ)": 61.1, "CCSD(T)": 71.1, "ωB97M-V in C-PCM": 70.7}, "energy_without_thermal_terms_by_ωB97M-V_kJ_per_mol": -3.9, "centre": "Si2", "centre's_charge": 1.64, "centre's_neighbours": [{"atoms": "Si2–P5", "group": "PH₂, which leaves", "length_ang": 2.264, "bond_order": 0.87, "charge": -0.2}, {"atoms": "Si2–O1", "group": "OH", "length_ang": 1.689, "bond_order": 0.67, "charge": -0.94, "hydrogen_bonds_accepted": 0, "angle_from_the_leaving_atom": 96}, {"atoms": "Si2–O3", "group": "OH", "length_ang": 1.68, "bond_order": 0.68, "charge": -0.88, "hydrogen_bonds_accepted": 1, "angle_from_the_leaving_atom": 118}, {"atoms": "Si2–O4", "group": "OH", "length_ang": 1.663, "bond_order": 0.72, "charge": -0.92, "hydrogen_bonds_accepted": 0, "angle_from_the_leaving_atom": 122}, {"atoms": "Si2–F6", "group": "F", "length_ang": 2.103, "bond_order": 0.24, "charge": -0.64, "hydrogen_bonds_accepted": 1, "angle_from_the_leaving_atom": 82}], "other_changing_bonds": [{"atoms": "F6–H15", "length_ang": 1.37, "bond_order": 0.23}, {"atoms": "O8–H20", "length_ang": 1.427, "bond_order": 0.25}, {"atoms": "O9–H15", "length_ang": 1.056, "bond_order": 0.59}, {"atoms": "O9–H20", "length_ang": 1.068, "bond_order": 0.58}]}, {"point": "intermediate 1", "what": "an adduct", "molecules": "SiH₅PO₃F⁻ + H₃O⁺ + 2 H₂O", "free_energy_at_25_C_kJ_per_mol": {"ωB97M-V": 38.0, "PBE0-D3(BJ)": 36.5, "r²SCAN-D4": 29.0, "LC-ωPBE-D3(BJ)": 39.5, "CCSD(T)": 43.5, "ωB97M-V in C-PCM": 40.5}, "energy_without_thermal_terms_by_ωB97M-V_kJ_per_mol": -34.9, "centre": "Si2", "centre's_charge": 1.66, "centre's_neighbours": [{"atoms": "Si2–P5", "group": "PH₂, which leaves", "length_ang": 2.282, "bond_order": 0.86, "charge": -0.24}, {"atoms": "Si2–O1", "group": "OH", "length_ang": 1.692, "bond_order": 0.67, "charge": -0.88, "hydrogen_bonds_accepted": 1, "angle_from_the_leaving_atom": 119}, {"atoms": "Si2–O3", "group": "OH", "length_ang": 1.785, "bond_order": 0.52, "charge": -0.85, "hydrogen_bonds_accepted": 1, "angle_from_the_leaving_atom": 93}, {"atoms": "Si2–O4", "group": "OH", "length_ang": 1.695, "bond_order": 0.67, "charge": -0.88, "hydrogen_bonds_accepted": 1, "angle_from_the_leaving_atom": 123}, {"atoms": "Si2–F6", "group": "F", "length_ang": 1.75, "bond_order": 0.46, "charge": -0.67, "hydrogen_bonds_accepted": 0, "angle_from_the_leaving_atom": 88}]}, {"point": "saddle 2", "what": "Between the two ends of its descents, Si2–P5 breaks and H17 moves from O7 to P5.", "unstable_mode_per_cm": "1100i", "that_mode_mostly_changes": ["O7–H17", "P5–H17"], "free_energy_at_25_C_kJ_per_mol": {"ωB97M-V": 55.4, "PBE0-D3(BJ)": 47.4, "r²SCAN-D4": 39.5, "LC-ωPBE-D3(BJ)": 50.9, "CCSD(T)": 59.4, "ωB97M-V in C-PCM": 56.1}, "energy_without_thermal_terms_by_ωB97M-V_kJ_per_mol": -3.9, "centre": "Si2", "centre's_charge": 1.76, "centre's_neighbours": [{"atoms": "Si2–P5", "group": "PH₂, which leaves", "length_ang": 2.418, "bond_order": 0.61, "charge": -0.1}, {"atoms": "Si2–O1", "group": "OH", "length_ang": 1.688, "bond_order": 0.67, "charge": -0.89, "hydrogen_bonds_accepted": 1, "angle_from_the_leaving_atom": 86}, {"atoms": "Si2–O3", "group": "OH", "length_ang": 1.673, "bond_order": 0.71, "charge": -0.92, "hydrogen_bonds_accepted": 0, "angle_from_the_leaving_atom": 94}, {"atoms": "Si2–O4", "group": "OH", "length_ang": 1.688, "bond_order": 0.67, "charge": -0.89, "hydrogen_bonds_accepted": 1, "angle_from_the_leaving_atom": 86}, {"atoms": "Si2–F6", "group": "F", "length_ang": 1.706, "bond_order": 0.5, "charge": -0.65, "hydrogen_bonds_accepted": 0, "angle_from_the_leaving_atom": 176}], "other_changing_bonds": [{"atoms": "P5–H17", "length_ang": 1.728, "bond_order": 0.51}, {"atoms": "O7–H17", "length_ang": 1.223, "bond_order": 0.41}]}, {"point": "the products' complex", "molecules": "SiH₃O₃F + H₃P + 3 H₂O", "free_energy_at_25_C_kJ_per_mol": {"ωB97M-V": -91.0, "PBE0-D3(BJ)": -78.1, "r²SCAN-D4": -86.6, "LC-ωPBE-D3(BJ)": -81.0, "CCSD(T)": -93.9, "ωB97M-V in C-PCM": -90.0}, "energy_without_thermal_terms_by_ωB97M-V_kJ_per_mol": -133.8, "centre": "Si2", "centre's_charge": 1.99, "centre's_neighbours": [{"atoms": "Si2–P5", "group": "PH₃, which leaves", "length_ang": 4.475, "bond_order": 0, "charge": 0.05}, {"atoms": "Si2–O1", "group": "OH", "length_ang": 1.62, "bond_order": 0.78, "charge": -0.95, "hydrogen_bonds_accepted": 0}, {"atoms": "Si2–O3", "group": "OH", "length_ang": 1.617, "bond_order": 0.79, "charge": -0.94, "hydrogen_bonds_accepted": 0}, {"atoms": "Si2–O4", "group": "OH", "length_ang": 1.623, "bond_order": 0.78, "charge": -0.94, "hydrogen_bonds_accepted": 0}, {"atoms": "Si2–F6", "group": "F", "length_ang": 1.618, "bond_order": 0.6, "charge": -0.6, "hydrogen_bonds_accepted": 0}], "imaginary_modes_counted_as_real_per_cm": ["22i"]}], "barrier": {"at_25_C_kJ_per_mol": {"ωB97M-V": 60.7, "PBE0-D3(BJ)": 60.8, "r²SCAN-D4": 54.9, "LC-ωPBE-D3(BJ)": 61.1, "CCSD(T)": 71.1, "ωB97M-V in C-PCM": 70.7}, "range_over_the_methods_kJ_per_mol": 16.2, "that_range_as_percent_of_ωB97M-V's_barrier": 27, "by_ωB97M-V_it_runs": "from the separate reactants to saddle 1", "its_parts_by_ωB97M-V_kJ_per_mol": {"energy_in_a_vacuum": -5.1, "the_continuum": 1.2, "zero_point_energy": 10.8, "thermal_enthalpy": -3.2, "minus_T_times_entropy": 57.0}, "the_same_rise_by_the_structures'_B3LYP-D4_kJ_per_mol": 64.5}, "rates": [{"celsius": 25, "barrier_by_ωB97M-V_kJ_per_mol": 60.7, "log10_of_the_rate_per_second_with_1_mol_per_L_of_etchant": {"ωB97M-V": 2.2, "PBE0-D3(BJ)": 2.1, "r²SCAN-D4": 3.2, "LC-ωPBE-D3(BJ)": 2.1, "CCSD(T)": 0.3, "ωB97M-V in C-PCM": 0.4}, "log10_of_the_dilute_rate_constant_from_the_separate_reactants_by_ωB97M-V_L_per_mol_s": 2.2}, {"celsius": 80, "barrier_by_ωB97M-V_kJ_per_mol": 71.8, "log10_of_the_rate_per_second_with_1_mol_per_L_of_etchant": {"ωB97M-V": 2.3, "PBE0-D3(BJ)": 2.2, "r²SCAN-D4": 3.1, "LC-ωPBE-D3(BJ)": 2.2, "CCSD(T)": 0.7, "ωB97M-V in C-PCM": 0.8}}], "another_path": {"mechanism": "direct: no adduct of the new group was found to lie on the path", "points": ["the reactants' complex", {"point": "saddle 3", "what": "Between the two ends of its descents, H15 moves from F6 to O7 and H17 moves from O7 to P5.", "unstable_mode_per_cm": "954i", "that_mode_mostly_changes": ["O7–H17", "P5–H17"], "free_energy_at_25_C_kJ_per_mol": {"ωB97M-V": 80.5, "PBE0-D3(BJ)": 60.1, "r²SCAN-D4": 53.3, "LC-ωPBE-D3(BJ)": 65.6, "CCSD(T)": 86.3, "ωB97M-V in C-PCM": 81.0}, "energy_without_thermal_terms_by_ωB97M-V_kJ_per_mol": 30.3, "centre": "Si2", "centre's_charge": 1.73, "centre's_neighbours": [{"atoms": "Si2–P5", "group": "PH₃, which leaves", "length_ang": 2.281, "bond_order": 0.75, "charge": 0.07}, {"atoms": "Si2–O1", "group": "OH", "length_ang": 1.633, "bond_order": 0.77, "charge": -0.91, "hydrogen_bonds_accepted": 0, "angle_from_the_leaving_atom": 110}, {"atoms": "Si2–O3", "group": "OH", "length_ang": 1.614, "bond_order": 0.8, "charge": -0.94, "hydrogen_bonds_accepted": 0, "angle_from_the_leaving_atom": 107}, {"atoms": "Si2–O4", "group": "OH", "length_ang": 1.616, "bond_order": 0.8, "charge": -0.94, "hydrogen_bonds_accepted": 0, "angle_from_the_leaving_atom": 107}], "other_changing_bonds": [{"atoms": "P5–H17", "length_ang": 1.607, "bond_order": 0.64}, {"atoms": "F6–H15", "length_ang": 1.462, "bond_order": 0.18}, {"atoms": "O7–H15", "length_ang": 1.027, "bond_order": 0.66}, {"atoms": "O7–H17", "length_ang": 1.355, "bond_order": 0.3}]}, {"point": "intermediate 2", "what": "an intermediate with the bond whole", "molecules": "SiH₆PO₃⁺ + F⁻ + 3 H₂O", "free_energy_at_25_C_kJ_per_mol": {"ωB97M-V": 54.1, "PBE0-D3(BJ)": 45.1, "r²SCAN-D4": 37.6, "LC-ωPBE-D3(BJ)": 42.3, "CCSD(T)": 57.2, "ωB97M-V in C-PCM": 51.4}, "energy_without_thermal_terms_by_ωB97M-V_kJ_per_mol": 6.4, "centre": "Si2", "centre's_charge": 1.76, "centre's_neighbours": [{"atoms": "Si2–P5", "group": "PH₃, which leaves", "length_ang": 2.325, "bond_order": 0.64, "charge": 0.31}, {"atoms": "Si2–O1", "group": "OH", "length_ang": 1.615, "bond_order": 0.81, "charge": -0.93, "hydrogen_bonds_accepted": 0, "angle_from_the_leaving_atom": 104}, {"atoms": "Si2–O3", "group": "OH", "length_ang": 1.597, "bond_order": 0.85, "charge": -0.96, "hydrogen_bonds_accepted": 1, "angle_from_the_leaving_atom": 104}, {"atoms": "Si2–O4", "group": "OH", "length_ang": 1.611, "bond_order": 0.82, "charge": -0.93, "hydrogen_bonds_accepted": 0, "angle_from_the_leaving_atom": 104}]}, {"point": "saddle 4", "what": "Between the two ends of its descents, Si2–F6 forms and Si2–P5 breaks.", "unstable_mode_per_cm": "103i", "that_mode_mostly_changes": ["Si2–F6"], "free_energy_at_25_C_kJ_per_mol": {"ωB97M-V": 62.6, "PBE0-D3(BJ)": 65.1, "r²SCAN-D4": 52.7, "LC-ωPBE-D3(BJ)": 57.0, "CCSD(T)": 68.8, "ωB97M-V in C-PCM": 62.2}, "energy_without_thermal_terms_by_ωB97M-V_kJ_per_mol": 4.3, "centre": "Si2", "centre's_charge": 1.73, "centre's_neighbours": [{"atoms": "Si2–P5", "group": "PH₃, which leaves", "length_ang": 2.327, "bond_order": 0.68, "charge": 0.35}, {"atoms": "Si2–O1", "group": "OH", "length_ang": 1.619, "bond_order": 0.8, "charge": -0.93, "hydrogen_bonds_accepted": 0, "angle_from_the_leaving_atom": 96}, {"atoms": "Si2–O3", "group": "OH", "length_ang": 1.619, "bond_order": 0.8, "charge": -0.93, "hydrogen_bonds_accepted": 0, "angle_from_the_leaving_atom": 96}, {"atoms": "Si2–O4", "group": "OH", "length_ang": 1.619, "bond_order": 0.8, "charge": -0.93, "hydrogen_bonds_accepted": 0, "angle_from_the_leaving_atom": 97}, {"atoms": "Si2–F6", "group": "F", "length_ang": 2.556, "bond_order": 0.12, "charge": -0.65, "hydrogen_bonds_accepted": 3, "angle_from_the_leaving_atom": 180}]}, "the products' complex"], "barrier_at_25_C_kJ_per_mol": {"ωB97M-V": 80.5, "PBE0-D3(BJ)": 65.1, "r²SCAN-D4": 53.3, "LC-ωPBE-D3(BJ)": 65.6, "CCSD(T)": 86.3, "ωB97M-V in C-PCM": 81.0}}, "net_reaction": {"about": "That bond's reaction with the neutral reagent, between separate molecules in the continuum with no explicit water, each at 1 mol/L but for water, which is pure. Against eight measured equilibria, ωB97M-V's net reactions are 28 kJ/mol (109%) too favourable for the four in which HF replaces a borate's OH, and 6 (47%) off on average for the rest. Against the NBS tables (Wagman et al., J. Phys. Chem. Ref. Data 11, Suppl. 2, 1982), ωB97M-V in SMD hydrates a lone HF 14 kJ/mol (43%) too weakly, and a water 4 kJ/mol (16%) too strongly, which by itself makes the side with HF too high.", "smiles": "F + O[Si](O)(O)P >> O[Si](O)(O)F + P", "free_energy_at_25_C_kJ_per_mol": {"ωB97M-V": -132.1, "PBE0-D3(BJ)": -116.1, "r²SCAN-D4": -130.3, "LC-ωPBE-D3(BJ)": -121.5, "CCSD(T)": -130.9, "ωB97M-V in C-PCM": -135.2}, "energy_without_thermal_terms_by_ωB97M-V_kJ_per_mol": -124.1}, "other_saddles_or_held_points": {"about": "These are the structures' own B3LYP-D4 energies, with no thermal terms, above the reactants' complex. None is on the paths above.", "list": [{"between": ["the products' complex", "an intermediate with the bond broken and a new group on the centre"], "is_a_saddle": true, "energy_kJ_per_mol": 42.3, "changing_bonds_ang": ["P–H 2.05", "O–H 1.05", "O–H 1.19", "O–H 1.23"]}, {"between": ["intermediate 2", "an adduct"], "is_a_saddle": true, "energy_kJ_per_mol": 49.5, "changing_bonds_ang": ["Si–F 2.45"]}, {"between": ["intermediate 1", "an intermediate with the bond broken and a new group on the centre"], "is_a_saddle": true, "energy_kJ_per_mol": 61.2, "changing_bonds_ang": ["Si–P 3.05"]}, {"between": ["the reactants' complex", "an adduct"], "is_a_saddle": true, "energy_kJ_per_mol": 61.3, "changing_bonds_ang": ["Si–F 2.15", "F–H 1.22", "O–H 1.55", "O–H 1.14", "O–H 1.03"]}, {"between": ["an adduct", "an adduct"], "is_a_saddle": true, "energy_kJ_per_mol": 67.2, "changing_bonds_ang": ["P–H 1.71", "O–H 1.24"]}]}, "starts_in_the_search": 8813, "series": ["Si(OH)₃ bound to a dopant, in which what changes is the group that leaves", "Si(OH)₃–PH₂ with each etchant"], "structures_ang": {"the separate cluster": ["O 1.069 0.463 -1.525", "Si 0.269 0.329 -0.095", "O -0.552 1.698 0.315", "O 1.518 0.201 0.961", "P -1.183 -1.387 -0.182", "H 0.553 0.509 -2.344", "H -1.423 1.864 -0.079", "H 1.319 0.126 1.906", "H -0.172 -2.386 -0.179", "H -1.397 -1.416 1.223"], "the reactants' complex": ["O 1.833 -0.499 0.290", "Si 0.655 -1.428 -0.347", "O 0.086 -0.890 -1.780", "O -0.570 -1.406 0.790", "P 1.513 -3.469 -0.722", "F -0.922 2.542 0.567", "O -1.176 0.809 2.165", "O 1.737 2.149 -0.068", "O -1.460 1.298 -1.841", "H 1.810 0.489 0.151", "H -0.506 -0.086 -1.802", "H -1.369 -1.927 0.609", "H 0.243 -4.104 -0.810", "H 1.695 -3.762 0.657", "H -1.032 1.775 1.305", "H -0.541 0.911 2.893", "H -0.939 -0.045 1.706", "H 0.805 2.399 0.108", "H 1.889 2.383 -0.997", "H -1.343 1.780 -0.995", "H -2.405 1.082 -1.878"], "saddle 1": ["O -0.053 2.481 1.315", "Si 0.324 0.835 1.328", "O 1.398 0.867 0.037", "O 1.035 0.728 2.827", "P -1.787 0.107 0.958", "F 0.720 -1.229 1.260", "O 0.440 1.196 -2.524", "O -1.060 -1.013 -2.173", "O 0.474 -2.443 -0.825", "H 0.705 3.084 1.281", "H 1.880 0.037 -0.098", "H 1.336 -0.166 3.048", "H -2.478 1.150 1.625", "H -1.867 -0.826 2.019", "H 0.576 -1.949 0.103", "H -0.085 2.008 -2.602", "H 0.798 1.206 -1.604", "H -0.539 -0.187 -2.386", "H -1.691 -0.719 -1.487", "H -0.184 -1.859 -1.430", "H 0.057 -3.309 -0.670"], "intermediate 1": ["O 1.558 0.147 0.832", "Si 0.055 0.889 1.062", "O -0.056 1.060 -0.712", "O -1.312 -0.112 1.091", "P -0.040 3.145 1.391", "F 0.238 0.709 2.792", "O 0.067 -0.976 -2.132", "O 2.310 -1.658 -1.055", "O -1.732 -2.136 -0.688", "H 1.978 -0.099 1.669", "H -0.810 1.594 -1.002", "H -1.557 -0.389 1.987", "H -0.952 3.489 0.359", "H -1.004 3.150 2.431", "H -0.651 -1.546 -1.685", "H 0.967 -1.358 -1.843", "H 0.012 -0.066 -1.573", "H 3.100 -1.350 -1.526", "H 2.141 -0.983 -0.347", "H -2.634 -2.096 -1.042", "H -1.679 -1.415 -0.008"], "saddle 2": ["O 1.193 -1.384 -0.512", "Si 1.076 0.043 -1.407", "O 0.966 -0.020 -3.075", "O 0.969 1.527 -0.609", "P -1.310 -0.129 -1.053", "F 2.772 0.168 -1.530", "O -1.724 -0.078 1.847", "O 0.123 -1.966 1.978", "O -0.168 2.060 1.863", "H -0.222 -2.872 1.957", "H 0.071 -0.090 -3.435", "H 1.816 1.999 -0.555", "H -1.957 0.880 -1.799", "H -1.795 -1.265 -1.739", "H 2.102 -1.716 -0.433", "H -1.194 0.765 1.992", "H -1.721 -0.113 0.625", "H 0.492 -1.806 1.076", "H -0.631 2.910 1.807", "H -1.076 -0.825 2.036", "H 0.219 1.913 0.966"], "the products' complex": ["O 0.034 1.858 0.390", "Si -1.353 1.210 0.920", "O -2.532 1.360 -0.177", "O -1.197 -0.316 1.449", "P 1.119 -1.410 -1.734", "F -1.892 2.091 2.166", "O 1.291 -1.366 1.627", "O 2.271 1.212 1.704", "O -2.300 0.027 -2.491", "H 0.881 1.676 0.886", "H -2.451 0.858 -1.033", "H -0.302 -0.721 1.578", "H 0.815 -0.107 -2.202", "H 2.021 -1.731 -2.781", "H 2.303 1.576 2.603", "H 1.426 -1.625 0.691", "H 1.488 -2.156 2.156", "H -0.008 -2.036 -2.324", "H 2.064 0.256 1.819", "H -2.219 -0.928 -2.336", "H -1.459 0.271 -2.911"], "saddle 3": ["O -3.095 0.137 -1.717", "Si -1.701 0.231 -0.873", "O -2.150 0.399 0.669", "O -0.740 1.369 -1.499", "P -0.561 -1.738 -1.027", "F 1.964 0.407 1.542", "O 1.920 -1.888 0.584", "O -0.389 0.605 2.592", "O 1.686 1.792 -0.619", "H -3.064 0.111 -2.686", "H -1.464 0.491 1.404", "H 0.192 1.538 -1.146", "H -1.470 -2.759 -0.695", "H -0.333 -1.966 -2.396", "H 1.984 -0.946 0.989", "H 2.672 -1.978 -0.025", "H 0.799 -1.847 -0.177", "H -0.442 1.468 3.031", "H 0.537 0.553 2.216", "H 1.822 1.295 0.239", "H 1.831 2.726 -0.405"], "intermediate 2": ["O 2.282 -0.058 -0.507", "Si 0.681 0.150 -0.531", "O -0.197 -0.803 0.402", "O 0.187 0.304 -2.057", "P 0.357 2.264 0.380", "F 0.699 -1.825 2.332", "O 3.150 -1.114 1.753", "O -2.414 0.307 -2.469", "O -2.899 -0.957 -0.096", "H 2.696 -0.421 0.337", "H -0.799 0.311 -2.265", "H 0.208 -1.295 1.330", "H -0.989 2.659 0.388", "H 0.774 2.358 1.717", "H 3.462 -0.456 2.393", "H -2.718 -0.192 -1.667", "H -1.944 -0.979 0.153", "H -2.680 -0.237 -3.227", "H 1.037 3.292 -0.290", "H 2.267 -1.421 2.097", "H -3.162 -1.887 -0.172"], "saddle 4": ["O 1.496 0.891 -0.445", "Si 0.568 0.301 0.743", "O 0.659 -1.278 1.088", "O -0.763 1.116 1.169", "P 1.902 1.031 2.505", "F -0.895 -0.499 -1.194", "O 0.538 0.725 -2.935", "O -2.976 0.682 -0.267", "O -0.488 -2.970 -0.639", "H 1.203 0.904 -1.399", "H 0.290 -1.982 0.483", "H -1.641 0.989 0.710", "H 3.229 0.580 2.436", "H 2.004 2.427 2.598", "H 0.131 -3.383 -1.261", "H -0.165 0.228 -2.437", "H 0.111 1.536 -3.250", "H -3.597 0.059 0.141", "H -2.323 0.122 -0.767", "H 1.451 0.621 3.769", "H -0.735 -2.097 -1.049"]}, "run_times": ["search by a learned potential (OrbMol-v2) plus a model of solvation, 2 runs (11 to 21 atoms): 238 to 1,100 s each on 16 vCPUs (AMD EPYC).", "convergence of saddles, with the descents to their ends, by B3LYP-D4 in C-PCM water, in PySCF, 12 runs (21 atoms): 241 to 669 s each on 8 vCPUs (AMD EPYC, Intel Xeon).", "relaxation of the lowest candidates by B3LYP-D4 in C-PCM water, in PySCF, 6 runs (21 atoms): 187 to 339 s each on 8 vCPUs (AMD EPYC).", "vibrations by B3LYP-D4 in C-PCM water, in PySCF, 9 runs (21 atoms): 250 to 513 s each on 16 vCPUs (AMD EPYC, Intel Xeon).", "def2-TZVPD single points in PySCF, in four functionals in SMD water, and in ωB97M-V also in C-PCM and a vacuum, 19 runs (2 to 21 atoms): 11 to 490 s each on 4 vCPUs (AMD EPYC, Intel Xeon).", "search by a learned potential (OrbMol-v2) plus a model of solvation, 4 runs (2 to 10 atoms): 11 to 146 s each on 4 vCPUs (AMD EPYC).", "relaxation of the lowest candidates by B3LYP-D4 in C-PCM water, in PySCF, 5 runs (2 to 11 atoms): 12 to 117 s each on 4 vCPUs (AMD EPYC, Intel Xeon).", "vibrations by B3LYP-D4 in C-PCM water, in PySCF, 5 runs (2 to 11 atoms): 7 to 134 s each on 4 vCPUs (AMD EPYC, Intel Xeon)."]}